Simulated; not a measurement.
{"formula": "MnHf3Se8", "space_group": "R-3m", "property": "magnetic ground state among collinear orders", "method": {"name": "r²SCAN+rVV10", "program": "dft", "known_error": "On metals of V to Ni other than oxides and halides in our tests, it told rightly whether a magnet has a net moment or is an antiferromagnet in 82 of 96, made strong magnets' net moments 14% too large on average, and gave moments to 13 of 22 that have no magnetic order. Its competing phases and elements may have used any of our builds. Put on one zero, their energies agreed within 0.13 meV per atom in nine of ten, but about one magnetic run in fifty ended in another state."}, "notes": ["The moments are spins alone, and a site's is that within a sphere whose radius is about 0.4 of its atom's shortest bond.", "A label such as Se2 counts that element's sites, in the structure's order.", "The values with spin–orbit coupling rest on a further run, with no atom moved and the spins started along c. All the others leave it out.", "The polarisation is averaged over about 0.1 eV.", "Moments that are too large can reverse the polarisation's sign, as they do in iron.", "In our tests, without rVV10, r²SCAN made most magnetic metals' net moments too large, a few by over half. A weak moment can be several times too large, and even a large one may not be real.", "Without a U, r²SCAN+rVV10 can turn an insulating sulfide or selenide with moments into a metal, as r²SCAN did GaV₄S₈ in our tests, though most such metals had no gap in HSE06 either."], "caution": "Some of these results are doubtful; see the notes after them.", "structure": {"cell": {"a": 7.388, "c": 18.908}, "sites": [["Mn", "3a", 0, 0, 0], ["Hf", "9e", 0.5, 0, 0], ["Se", "6c", 0, 0, 0.25], ["Se", "18h", 0.1597, 0.8403, 0.081]], "relaxed_in": "r²SCAN+rVV10", "starting_structure": "a calculated one from the Alexandria database"}, "values": {"magnetic_order": "ferromagnetic", "kind_of_order_is_decided_in_this_method": true, "net_moment_μB_per_formula_unit": 3.07, "magnetisation_T": 0.12, "site_moments_μB": {"Mn": 3.41, "Se2": -0.06}, "spin_polarisation_at_fermi_level_percent": 51, "with_spin_orbit": {"sizes_of_spin_moments_μB": {"Mn": 3.43}, "net_spin_moment_μB_per_formula_unit": 3.16}, "without_it_on_the_same_k_points": {"sizes_of_spin_moments_μB": {"Mn": 3.43}, "net_spin_moment_μB_per_formula_unit": 3.13}, "list_of_orders": [{"order": "parallel spins", "energy_meV_per_magnetic_atom": 0}, {"order": "spins opposed in 1/3 of the Mn–Mn pairs at 7.39 Å and 2/3 at 7.61 Å", "energy_meV_per_magnetic_atom": 11.9}, {"order": "spins opposed in 2/3 of the Mn–Mn pairs at 7.39 Å and 2/3 at 7.61 Å", "energy_meV_per_magnetic_atom": 12.3}, {"order": "spins opposed in 2/3 of the Mn–Mn pairs at 7.39 Å and 1/3 at 7.61 Å", "energy_meV_per_magnetic_atom": 12.4}]}, "ground_state": {"method": "r²SCAN+rVV10", "program": "dft", "energy_above_hull_meV_per_atom": 50}, "notes_on_the_results": {"notes": ["By their coarse meshes of k-points, the list's energies can be several meV off.", "The crystal's relaxation began in space group C2/m with 12 atoms in the primitive cell, and ended within 0.03 Å of the higher symmetry of space group R-3m.", "This is the lowest state found from nine collinear starts. The list's distances and energies, per Mn, are from rougher runs with fewer k-points, on the structure relaxed from parallel spins. With the two compared states relaxed and with the full k-points, the best other state (spins opposed in 2/3 of the pairs at 7.39 Å and 2/3 at 7.61 Å) lies 8.8 meV per Mn higher. The list leaves out further states, from +12.6 up.", "It isn't a half-metal: the minority spin has a gap of 0.56 eV, but the Fermi level lies 0.14 eV below it."]}}